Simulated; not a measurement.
{"formula": "Ca2PdCu3Sb4", "space_group": "P-4m2", "property": "optical response and colour of a metal", "method": {"name": "r²SCAN", "program": "dft", "known_error": "In our tests on 21 metals, its reflectance near 633 nm missed the measured one by 4 percentage points in the median, but by 19 to 28 in copper, TiN and AuAl₂, and in an earlier test by 38 in VN."}, "notes": ["The spectrum is that of independent particles, without local fields or spin–orbit coupling. The free electrons' damping isn't calculated, but taken as 0.1 eV. The transitions between bands are smeared by 0.1 eV, and their lifetimes, which would smooth peaks and dips, are left out.", "A reflectance is a flat surface's at normal incidence, and the colour is that of its mirror reflection in daylight. They and ε are means over polarisations. The film is free-standing and has that mean ε, and the sunlight is AM1.5G. The sphere is far smaller than the wavelength, and a value for a range is a mean over photon energy. The dip is the lowest clear local minimum from 390 to 750 nm, and its place is only rough.", "r²SCAN puts the filled d bands of Cu too high, so any transitions from them begin too low, in a true metal by some tenths of an eV.", "The lowest plasmon is taken as the first energy at which ε₁ rises through zero with an ε₂ under 2, or under 5 if that zero is sharp. The strongest peak of energy loss can lie far higher. Over 8 eV ε₁ often grazes zero, so the plasmon can be many eV wide, and another zero could have counted. Its energy hasn't been tested against measurement."], "values": {"unscreened_plasma_energy_of_free_electrons_eV": 4.11, "least_unscreened_plasma_energy_over_polarisations_eV": 3.43, "polarisation_of_plasmon_and_onset": "across c", "lowest_plasmon_eV": 13.86, "interband_onset_eV": null, "reflectance_percent": {"450 nm": 47, "550 nm": 42, "633 nm": 36, "650 nm": 37}, "permittivity_at_633_nm": {"ε1": 6.1, "ε2": 7.0}, "dip_in_reflectance": {"wavelength_nm": 630, "reflectance_percent": 36}, "interband_ε2": {"0.5 eV": 74, "0.75 eV": 43, "1 eV": 27, "1.25 eV": 10, "1.5 eV": 5.8, "2 eV": 7.7, "3 eV": 14, "5 eV": 6.6}, "colour_CIELAB": {"L*": 70, "a*": -3, "b*": -7, "C*": 7}, "sunlight_absorbed_by_an_opaque_piece_percent": 43, "daylight_through_a_10_nm_film_percent": 34, "width_of_hyperbolic_range_eV": 0.3, "absorption_of_a_small_sphere_in_water_um2_per_um3": {"400 to 700 nm": 17, "700 to 1350 nm": 8.5}, "mean_interband_ε2_from_800_to_2500_nm": 29}, "structure": {"cell": {"a": 4.492, "c": 10.805}, "sites": [["Ca", "2g", 0, 0.5, 0.2302], ["Pd", "1a", 0, 0, 0], ["Cu", "1b", 0.5, 0.5, 0], ["Cu", "2g", 0, 0.5, 0.6342], ["Sb", "1c", 0.5, 0.5, 0.5], ["Sb", "1d", 0, 0, 0.5], ["Sb", "2g", 0, 0.5, 0.8664]], "relaxed_in": "r²SCAN", "starting_structure": "a calculated one from the Alexandria database"}, "ground_state": {"method": "r²SCAN", "program": "dft", "energy_above_hull_meV_per_atom": 82, "magnetic_order": "none"}, "notes_on_the_results": {"notes": ["The free electrons' plasma energy is 4.11 eV (4.4 across c and 3.4 along c). The plasmon is given for light polarised across c, where the crystal conducts best. That polarisation's ε₁ first rises through zero at 1.93 eV, but with an ε₂ of 6.5 that is too damped to count as a plasmon. The lowest zero that is sharp, or has little loss, is the plasmon at 13.86 eV.", "Up to 8 eV, the mean ε₂ of the transitions between bands has a local peak of 16 at 2.8 eV. For light polarised across c, the ε₂ of the transitions between bands is already over 1 at 0.3 eV, the lowest energy that is looked at, so no onset is given. A clear window, in which it stays under 1 just above the plasmon, is looked for only where the plasmon lies under 5 eV.", "At 633 nm, depending on the polarisation, it reflects 34% across c and 40% along c, a contrast of 6 points.", "Between 0.5 and 5 eV, a small sphere of it in water absorbs with its most prominent peak at 1.80 eV, where its cross-section for each volume is 24 μm² per μm³ and ε is −3.6 + 5.5i for the polarisation that absorbs most. By 5 eV that cross-section has risen further, to 78. The sphere's plasmon needs ε₁ near −3.5 and a small ε₂.", "From 1.44 eV to 1.74 eV the crystal is hyperbolic: ε₁ is negative for one polarisation and positive for another, and in both larger in size than ε₂. The loss matters least at 1.60 eV, where ε is −11 + 6.2i across c and 6.9 + 4.0i along c. Its lower end is set by the positive ε₁, and just beyond it ε is 4.0 + 4.1i along c. Its upper end is set by the negative ε₁, and just beyond it ε is −5.2 + 5.4i across c."]}, "run_times": {"this_property": ["r²SCAN single point with independent-particle optics (10 atoms, 294 k-points, 147-point k-mesh for the optics, 156 bands, k·p interpolation between the k-points): 92 s on 4 vCPUs (AMD EPYC)."]}}